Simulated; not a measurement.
{"title": "H* → H(g), at a surface As atom on AlAs(001)-c(4×4)β", "sort": "desorption of a radical", "process": "epitaxy on AlAs from the vapour, or its doping, pretreatment or contamination", "equation": "H* → H(g)", "surface": "AlAs(001)-c(4×4)β: blocks of three As dimers on a whole layer of As. It is clean but for the reacting site. The site is the two atoms of one dimer (As and As), of which the first bears H and the second nothing. The step takes place at the first of those two atoms. That dimer is the middle one of its block. In the equation, * marks a group on the surface.", "series": [{"series": "desorption of a radical, as the crystal changes (reaction: H* → H(g); face: (001)-c(4×4)β; cover of the other sites: none; other atom's group: nothing; at a surface As atom)", "what_changes": "the crystal", "here": "AlAs"}, {"series": "desorption of a radical, as the reaction changes (crystal: AlAs; face: (001)-c(4×4)β; cover of the other sites: none; other atom's group: nothing; at a surface As atom)", "what_changes": "the reaction", "here": "H* → H(g)"}, {"series": "desorption of a radical, as the face changes (reaction: H* → H(g); crystal: AlAs; cover of the other sites: none; other atom's group: nothing)", "what_changes": "the face", "here": "(001)-c(4×4)β, at a surface As atom"}], "method": {"slab": "The slab has 8 atomic layers, and was built at the bulk's r²SCAN+rVV10 lattice constants. Its lowest two layers are held, as is the underside's ending of H on three dangling bonds in four. The top's reconstruction and cover were chosen, and weren't tested against others. For this record DFT relaxed all but the 28 held atoms of the slab's 75 (Al₂₄As₃₈H₁₃), in a periodic cell of 11.33 by 11.33 Å at 90° (1.28 nm²) that is 25 Å high.", "dft": "Plane-wave PAW DFT in our DFT code, with a cutoff of 510 eV (around which the plane waves fade out), a 2×2 mesh of k-points shifted from Γ by 0.5 and 0.5 of a step, Gaussian smearing of 0.02 eV and a dipole correction. Each gas is one molecule in a box, at the same cutoff. Structures were converged on r²SCAN+rVV10's own forces, to 0.03 eV/Å unless a doubt says otherwise, by our optimiser, in which a learned potential only chooses the next point. Each energy is then a single point with a search for lower electronic states, magnetic ones included. The values in HSE06-D3(BJ), rev-vdW-DF2, RPBE and ωB97M-V are such single points on r²SCAN+rVV10's structures, and not those methods' own minima or saddles. RPBE has no dispersion term, so can put a state that dispersion binds, as it does a large adsorbed molecule, far too high.", "search": "Where a state's sites or forms were searched, that was done with the potential PET-MAD (PET-MAD-S 1.6, learned from r²SCAN without spin), with D3(BJ) added. DFT relaxed the lowest few, and its lowest is given, passing over any that were seen to have split or swapped atoms. A lower form may exist."}, "known_errors": ["Too few measurements were found to check this sort of step. Against the measured barrier to methyl's desorption from GaAs(001), whose face and coverage needn't be ours, r²SCAN+rVV10 was 0.37 eV too low (19% of its size). On the same structures the error was 0.26 eV (13%) in HSE06-D3(BJ), 0.36 eV (18%) in rev-vdW-DF2, 0.74 eV (38%) in RPBE.", "On our structures, mostly of non-metals, VASP's single points repeated 133 of r²SCAN+rVV10's barriers to 0.008 eV on average (1% of their mean size), and 159 reaction energies to 0.012 eV (1%). A finer k-mesh moved such values by under 0.01 eV on average (under 1%), and by 0.17 eV at most.", "Energies are electronic ones, extrapolated to no smearing, with no zero-point, thermal or entropy terms and no spin–orbit coupling. They hold for this slab and coverage, and the slab's size wasn't varied for this case."], "doubts": ["Some of these results are doubtful; see the notes after them."], "values": [{"quantity": "desorption energy", "definition": "The energy that it takes to break the As–H bond and carry the radical to the gas, with the surface relaxed before and after. No path between the two was calculated.", "eV": {"r²SCAN+rVV10": 1.77, "HSE06-D3(BJ)": 1.71, "rev-vdW-DF2": 1.74, "RPBE": 1.55}, "agreement": "The slab's 3 methods with dispersion agree on the sign, and span 0.06 eV, or 3% of r²SCAN+rVV10's value. RPBE, without dispersion, has the same sign as r²SCAN+rVV10."}], "states": {"about": "All of these are r²SCAN+rVV10's, unless a key names another method. An atom's number is its place in the cell, and a bonded neighbour is any atom within about 1.3 times the sum of the covalent radii, which at a saddle can be a mere contact. Bader's charges are left out where their basins were doubtful, and on a slab with covalent bonds between like atoms, where their signs can mislead. Löwdin's are on another scale, and are too positive by the electrons that their orbitals miss, as their mean shows. Atoms' moments are Hirshfeld's. A slab's gap and edges are those of the whole thin slab at its k-points, surface states and underside included, so they aren't the material's own. Those points omit Γ, so they can overstate even the slab's gap, and serve only to compare states. The dipole is the whole cell's, and is positive where its positive end is on top.", "each": [{"state": "the surface before", "formula": "Al₂₄As₃₈H₁₃", "forms_relaxed_by_dft": 2, "bonded_neighbours_Å": {"As4": "H75 1.53, As11 2.49, As10 2.49", "H75": "As4 1.53"}, "loewdin_charges_e": {"As4": 0.12, "H75": 0.04, "mean of all atoms": 0.03}, "moments_muB": {"cell": 1.0, "As6": 0.7}, "gap_eV": {"r²SCAN+rVV10": 0.69, "HSE06-D3(BJ)": 1.14}, "band_edges_from_the_vacuum_eV": {"r²SCAN+rVV10": {"highest_filled": -5.27, "lowest_empty": -4.58}, "HSE06-D3(BJ)": {"highest_filled": -5.49, "lowest_empty": -4.36}}, "dipole_e_Å": -0.32, "positions_Å": "As4 5.81 5.81 16.78; As10 7.13 4.34 15.27; As11 4.34 7.13 15.27; H75 4.74 4.74 16.99"}, {"state": "the surface after", "formula": "Al₂₄As₃₈H₁₂", "forms_relaxed_by_dft": 2, "bonded_neighbours_Å": {"As4": "As10 2.50, As11 2.50, As6 2.57"}, "loewdin_charges_e": {"As4": 0.09, "mean of all atoms": 0.03}, "gap_eV": {"r²SCAN+rVV10": 1.21, "HSE06-D3(BJ)": 1.67}, "band_edges_from_the_vacuum_eV": {"r²SCAN+rVV10": {"highest_filled": -5.33, "lowest_empty": -4.12}, "HSE06-D3(BJ)": {"highest_filled": -5.56, "lowest_empty": -3.9}}, "dipole_e_Å": -0.38, "positions_Å": "As4 6.21 6.21 16.71; As6 8.03 8.03 16.72; As10 7.19 4.41 15.28; As11 4.41 7.19 15.28"}, {"state": "H in the gas", "formula": "H", "bonded_neighbours_Å": {"H1": "none"}, "loewdin_charges_e": {"H1": 0.0, "mean of all atoms": 0.0}, "moments_muB": {"molecule": 1.0, "H1": 1.0}}]}, "notes_on_the_results": {"doubts": ["As relaxed, the surface differs from the surface as it was built and described: it has lost 1 As–As bond.", "As DFT relaxed the state “the surface before”, As4–As6 parted."]}, "run_times": ["relaxations with the learned potential PET-MAD and D3(BJ), 2 runs (74 to 75 atoms): 19 to 21 s each on 8 vCPUs (AMD EPYC).", "r²SCAN+rVV10 relaxation in our DFT code, with the learned potential PET-MAD choosing the steps, 4 runs (74 to 75 atoms): 44 to 313 s each on 16 vCPUs (AMD EPYC).", "r²SCAN+rVV10 single point in our DFT code, with a search for lower electronic states, 4 runs (74 to 75 atoms): 86 to 121 s each on 16 vCPUs (AMD EPYC).", "rev-vdW-DF2 single point in our DFT code, with a search for lower electronic states, 2 runs (74 to 75 atoms): 57 to 75 s each on 16 vCPUs (AMD EPYC).", "RPBE single point in our DFT code, with a search for lower electronic states, 2 runs (74 to 75 atoms): 42 to 61 s each on 16 vCPUs (AMD EPYC).", "HSE06-D3(BJ) single point in our DFT code, with a search for lower electronic states (75 atoms): 21 s on one H200.", "HSE06-D3(BJ) single point in our DFT code, with a search for lower electronic states (74 atoms): 24 s on one H100.", "ωB97M-V single point in our DFT code, with a search for lower electronic states (74 atoms): 43 s on one H200.", "r²SCAN+rVV10 relaxation of a molecule in our DFT code, with the learned potential PET-MAD choosing the steps (1 atoms): 35 s on 8 vCPUs (AMD EPYC).", "r²SCAN+rVV10 single point of a molecule in our DFT code, with a search for lower electronic states (1 atoms): 34 s on 8 vCPUs (AMD EPYC).", "rev-vdW-DF2 single point of a molecule in our DFT code, with a search for lower electronic states (1 atoms): 10 s on 8 vCPUs (AMD EPYC).", "RPBE single point of a molecule in our DFT code, with a search for lower electronic states (1 atoms): 7 s on 8 vCPUs (AMD EPYC).", "HSE06-D3(BJ) single point of a molecule in our DFT code, with a search for lower electronic states (1 atoms): 8 s on 8 vCPUs (AMD EPYC).", "ωB97M-V single point of a molecule in our DFT code, with a search for lower electronic states (1 atoms): 18 s on 8 vCPUs (AMD EPYC)."]}